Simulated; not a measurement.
{"formula": "KPt2Se3", "space_group": "R-3m", "property": "Seebeck coefficient against doping and temperature", "of": {"carriers": "holes"}, "method": {"name": "Boltzmann equation at a constant relaxation time, on r²SCAN's bands with spin–orbit coupling and without rVV10", "program": "The DFT code and BoltzTraP2 26.3.1", "known_error": "In our tests on 18 doped crystals with gaps under 1 eV in r²SCAN, it missed 76 measured coefficients by 24 μV/K in the median, and nine in ten by under 100."}, "notes": ["BoltzTraP2 interpolated the bands from 150 k-points that symmetry leaves distinct, and misses further points near the edges by about 1 meV.", "Each mass is that of one parabolic band with as many holes and the same conductivity or Seebeck coefficient. Those are of the holes alone, and count the undoped crystal's own among them.", "The values without an axis are for grains of all orientations side by side.", "While one sign of carrier conducts, the coefficient depends on how the relaxation time changes with energy, and not on its length. The second set of values has scattering in proportion to the density of states, which in doped crystals missed measurements by more, nearly always falling short, and sometimes had the wrong sign.", "The highest power factor is sought among the dopings of 10¹⁷ to 10²¹ per cm³ that give the coefficient the carriers' own sign, and leave the Fermi level within 0.5 eV of the gap.", "Doping only moves the Fermi level in the static crystal's bands, which is crude at 10²¹ per cm³. Phonon drag and polarons are left out, and whether the crystal can be so doped or so heated isn't calculated.", "The remaining notes are on the crystal's structure and ground state.", "With spin–orbit coupling a gap in r²SCAN+rVV10 is usually too narrow, so it needn't be nearer the real one than the gap without."], "caution": "Some of these results are doubtful; see the notes after them.", "values": {"net_doping_per_cm3": [1e+18, 1e+19, 1e+20, 1e+21], "seebeck_coefficient_microvolt_per_K": {"300 K": [601, 404, 216, 73], "600 K": [693, 498, 302, 122], "900 K": [-112, 504, 348, 158]}, "seebeck_coefficient_with_scattering_by_density_of_states_microvolt_per_K": {"300 K": [525, 329, 144, 29], "600 K": [613, 430, 236, 72], "900 K": [-472, 316, 290, 111]}, "seebeck_coefficient_by_axis_microvolt_per_K": {"a": {"300 K": [610, 412, 226, 83], "600 K": [707, 512, 317, 136], "900 K": [-127, 516, 363, 173]}, "c": {"300 K": [586, 388, 199, 46], "600 K": [662, 466, 269, 78], "900 K": [-63, 468, 303, 104]}}, "conductivity_over_relaxation_time_1e18_per_ohm_m_s": {"300 K": [0.024, 0.24, 2.2, 16], "600 K": [0.017, 0.17, 1.6, 13], "900 K": [0.045, 0.13, 1.3, 11]}, "conductivity_over_relaxation_time_by_axis_1e18_per_ohm_m_s": {"a": {"300 K": [0.022, 0.22, 2.1, 17], "600 K": [0.018, 0.18, 1.7, 15], "900 K": [0.052, 0.15, 1.4, 12]}, "c": {"300 K": [0.026, 0.26, 2.4, 13], "600 K": [0.016, 0.15, 1.5, 9.6], "900 K": [0.031, 0.1, 0.95, 6.8]}}, "undoped_seebeck_coefficient_microvolt_per_K": {"600 K": -503, "900 K": -387}, "undoped_seebeck_coefficient_with_scattering_by_density_of_states_microvolt_per_K": {"600 K": -754, "900 K": -522}, "undoped_seebeck_coefficient_by_axis_microvolt_per_K": {"a": {"600 K": -538, "900 K": -398}, "c": {"600 K": -391, "900 K": -348}}, "undoped_conductivity_over_relaxation_time_1e18_per_ohm_m_s": {"600 K": 0.0017, "900 K": 0.058}, "undoped_conductivity_over_relaxation_time_by_axis_1e18_per_ohm_m_s": {"a": {"600 K": 0.0019, "900 K": 0.068}, "c": {"600 K": 0.0012, "900 K": 0.038}}, "undoped_carriers_of_each_sign_per_cm3": {"600 K": 2.1e+16, "900 K": 8.2e+17}, "fermi_level_below_the_valence_band_top_eV": {"300 K": [-0.12, -0.06, 0.01, 0.12], "600 K": [-0.3, -0.18, -0.06, 0.09], "900 K": [-0.48, -0.33, -0.15, 0.06]}, "conductivity_mass_in_electron_masses": {"300 K": [1.2, 1.2, 1.3, 1.8], "600 K": [1.7, 1.7, 1.7, 2.2], "900 K": [2.2, 2.2, 2.2, 2.7]}, "seebeck_mass_in_electron_masses": {"300 K": [2.3, 2.3, 2.4, 2.5], "600 K": [2.4, 2.4, 2.4, 2.3], "900 K": [2.3, 2.3, 2.3, 2.2]}, "highest_power_factor_over_relaxation_time_1e10_W_per_m_K2_s": {"300 K": 12, "600 K": 22, "900 K": 27}, "doping_at_that_power_factor_per_cm3": {"300 K": 3e+20, "600 K": 5e+20, "900 K": 7e+20}, "seebeck_coefficient_at_that_power_factor_microvolt_per_K": {"300 K": 140, "600 K": 176, "900 K": 185}, "gap_of_these_bands_eV": 0.91}, "structure": {"cell": {"a": 7.38, "c": 18.988}, "sites": [["K", "6c", 0, 0, 0.2008], ["Pt", "3a", 0, 0, 0], ["Pt", "9e", 0.5, 0, 0], ["Se", "18h", 0.1626, 0.8374, 0.6003]], "relaxed_in": "r²SCAN+rVV10", "starting_structure": "a calculated one from the Materials Project"}, "ground_state": {"method": "r²SCAN+rVV10", "program": "dft", "energy_above_hull_meV_per_atom": 0, "magnetic_order": "none"}, "notes_on_the_results": {"notes": ["The undoped crystal's own electrons and holes change the coefficient by 10 μV/K or more up to 10¹⁹ per cm³ at 900 K, and the second set's often at heavier doping and lower temperature too. Those values, of which some even have their sign reversed, hang on the gap, and on giving electrons and holes the same relaxation time. r²SCAN usually makes a gap too narrow. HSE06 gives these bands a gap of 1.44 eV.", "The bands have a gap of 0.91 eV, against a gap of 1.05 eV without spin–orbit coupling.", "Within 0.3 eV of their top, the valence bands have maxima at the zone-boundary point k = (0, 0.5, 1) (3 valleys). Here k is in the reciprocal axes of the conventional cell. Valleys with a barrier of under 15 meV between them count as one.", "The undoped values hang on the gap, and the coefficient above all on the assumption that electrons and holes have the same relaxation time. At 600 K they hold only for a perfect crystal, since a real one's defects can outnumber so few carriers. At 300 K the gap is too wide for the sums to give them.", "The remaining notes are on the crystal's structure and ground state.", "At its size, the gap in r²SCAN+rVV10 is typically 20 to 40% too narrow, by our tests, and can be under half the real one."]}, "run_times": {"this_property": ["r²SCAN single point, 2 runs (12 atoms): 7 s (3×3×3 k-mesh) and 13 s (5×5×5 k-mesh) on 4 vCPUs (AMD EPYC).", "r²SCAN single point with band energies, 2 runs (12 atoms, 3×3×3 k-mesh): 8 s (bands at 6 k-points) and 18 s (bands at 33 k-points) on 4 vCPUs (AMD EPYC).", "r²SCAN+SOC single point with band energies, 3 runs (12 atoms, 3×3×3 k-mesh): from 21 s (bands at 19 k-points) to 34 s (bands at 92 k-points) on 16 vCPUs, summing to 79 s.", "BoltzTraP2, band interpolation and Boltzmann transport (12 atoms, 13 bands, 150 irreducible k-points): 5 s on 4 vCPUs (AMD EPYC).", "BoltzTraP2, band interpolation and search for valleys (12 atoms, 13 bands, 150 irreducible k-points): 3 s on 4 vCPUs (AMD EPYC).", "Together these used 25 vCPU-minutes."]}}